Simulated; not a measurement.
{"property": "core-level binding energies and their shifts (XPS)", "surface": "bare monoclinic ZrO₂(-111)", "species": "Hacac (acetylacetone (enol)), adsorbed whole. 2 of its O are each bonded to 1 Zr of the surface; 1 of its C is bonded to 1 O of the surface.", "structure_from": "r²SCAN+rVV10 in our DFT code relaxed it, after a search with a learned potential. It's a structure in which the adsorbate stays whole, but not the lowest.", "series": ["Core levels after adsorption of the β-diketones on bare monoclinic ZrO₂(-111), changing the end groups", "Core levels after adsorption of Hacac on bare oxides, changing the oxide", "Core levels after adsorption of Hacac on monoclinic ZrO₂(-111), changing how the surface is ended"], "slab": "The slab was cut from the bulk crystal, with 3 trilayers, of which the lowest is held. Its back is bare and relaxed. Here its cell has 74 O, 36 Zr, 5 C and 8 H in all, on 1.33 nm², which makes 0.75 of the added species per nm².", "definition": "A binding energy is the energy that takes one electron out of that atom's core shell, with the other electrons relaxed and the nuclei held, as in the main line of an X-ray photoelectron spectrum (XPS). It counts from the clean face's vacuum level, with the substrate's own lines held where they are on the clean face, as spectra are aligned in practice. A measured spectrum counts from the sample's Fermi level, and so lies several eV lower, so it's the distances between the lines here, the substrate's included, that compare with one. A shift is this line less the other, so that a positive one is a higher binding energy. Its initial-state part is the change in the depth of the shell's Kohn–Sham level without a hole, and its final-state part is the rest, which is negative where the hole is better screened. Satellites, multiplets and vibrations are left out.", "method": "Plane-wave PAW DFT in VASP 6.6.1, in r²SCAN, HSE06 and PBEsol, all on that one structure, with a cutoff of 450 eV, real-space projectors, Gaussian smearing of 0.05 eV, the Γ point, and the Coulomb kernel cut off across the vacuum. The PAW files are O, Zr_sv, C and H. Each energy is the difference of two self-consistent total energies, with and without the hole (ΔSCF). The hole is spherical and has no spin, and the rest of the core is frozen. The runs have no spin. The electron leaves the slab. Our own classical correction turns the thin slab, with a hole in every cell, into a thick solid with one hole. It treats the hole as a charge in a layered dielectric (after Komsa and Pasquarello, Phys. Rev. Lett. 110, 095505, 2013), whose permittivity is the slab's own answer to a field in r²SCAN. With a hole the bands' fillings are held, with few or no empty bands, so VASP's warnings of too few bands and of their order are expected. The energy is minimised until a step gains under 3 meV, or for at most 16 steps (twice, if those still gain over 30), in PBEsol from the ground state's orbitals, and then in each other functional from the last one's. That aims at the state which grows out of the ground state, though where the hole pulls an empty level down, electrons can drift into it. Charges are Bader's, from critic2, and count the hole's own. They're only a rough guide to a shift, since a hole makes its atom's basin swell, and the border between two atoms of one element moves easily. So a species' gain of Bader electrons overstates what the hole draws from the slab, most of all where its atom is bonded to the surface. A bond here is a distance within about 0.4 Å of the sum of two covalent radii.", "scale": "The calculation gives only differences, so each functional is made to match one measured line of each element, which no shift depends on: O 1s at 539.9 eV in H2O gas (as given by Ozaki et al., 2016); C 1s at 290.84 eV in CH4 gas (as given by Wang and Chong, 2025); Zr 3d5/2 at 178.8 eV from the Fermi level in zirconium (as given by the X-Ray Data Booklet), with HSE06 made to match r²SCAN on ZrCl4 gas instead. ", "known_errors": "Our lab check was on OH, water and small molecules on oxides, half of them on TiO₂. r²SCAN missed 14 measured shifts between two lines of one element in one sample by 0.30 eV on average, or 11% of their mean size (HSE06 by 0.31 eV and PBEsol by 0.29 eV), and by 1.1 at most, and had the right sign in 14 of the 14 of 0.2 eV or more. It missed 4 distances between lines of unlike elements by 0.34 eV on average, or 0.16% (HSE06 by 0.26 eV and PBEsol by 0.53 eV), and by 0.5 at most. That met our own marks. It had no case like this one, with such a species on this sort of substrate, so these values' errors may be larger. A transition metal's own line in a compound is less sure: r²SCAN missed 6 measured shifts of Ti, Cr, Fe and Co between gases by 0.45 eV on average, or 18% (HSE06 by 0.30 eV). The scale of Zr is set in a metallic crystal, and carries over to other materials less well. On such scales r²SCAN's binding energies of gases were off from measurements by -0.1 to +0.1 eV for Sn, -1.2 to -0.3 eV for Ti, -1.1 to -0.3 eV for Cr, +0.3 to +0.4 eV for Fe and +0.2 to +0.9 eV for Co (at most 0.3%), and no other element was tested. A distance between such a line and another element's has that error too, and shifts between like compounds should be surer. On the molecules by which we chose the PAW files, r²SCAN's shifts differed on average from those of all-electron PySCF, whose whole core relaxes, by 0.03 eV for O (2%; 8 molecules; 0.05 eV in the final-state part alone), 0.05 eV for C (1%; 10 molecules; 0.03 eV in the final-state part alone) and 0.05 eV for Zr (2%; 4 molecules; 0.05 eV in the final-state part alone). In tests on a few insulators and semiconductors, a line moved by 0.03 eV on average and 0.16 at most with the holes twice as far apart, at the same coverage (21 holes, in PBEsol); by 0.03 eV on average and 0.10 at most with a thicker slab (9 holes, in PBEsol); by 0.01 eV on average and 0.08 at most with a finer k-mesh (15 holes, in PBEsol); by 0.03 eV on average and 0.13 at most with a cutoff of 600 eV and exact projectors (9 holes, in r²SCAN). Between our thin slabs of one compound, the distance of the substrate's own lines from each other varies by up to about 0.4 eV (0.7 in SrTiO₃). No shift of a surface species from a free molecule was checked against measurements, and such a one also has the error of the face's vacuum level. The lines are for this coverage, and include the field of the species in the other cells. In three PBEsol tests outside metals, a quarter of the coverage moved a line by 0.14 to 0.37 eV, or 14 to 27% of the species' change to the vacuum level. A line also depends on its structure: bonds 0.02 Å shorter moved one molecule's Hf 4f by 0.22 eV.", "substrate": {"about": "Its own lines are of a hole on one atom near the clean slab's middle, which is only 4 Å under its outermost atoms, moved by their initial-state shifts to the mean of that element's atoms there.", "binding_energy_eV": {"Zr 3d5/2": {"r²SCAN": 186.73, "HSE06": 186.76, "PBEsol": 186.43}, "O 1s": {"r²SCAN": 535.15, "HSE06": 535.18, "PBEsol": 535.34}}, "standard_deviation_of_those_atoms'_levels_in_r²SCAN_eV": {"Zr": 0.09, "O": 0.29}, "electronic_permittivity_in_the_slab's_middle_in_r²SCAN": 4.9, "change_of_the_vacuum_level_from_the_clean_face's_in_r²SCAN_eV": -0.21}, "lines": [{"line": "O 1s", "atom": "O1", "which_is": "O in Hacac, bonded to C, and to Zr of the surface", "atoms_like_it_with_itself": 1, "bond_lengths_ang": {"C": [1.32], "surface Zr": [2.07]}, "hydrogen_bonds": ["accepted from O, 2.09 Å from the H"], "height_over_the_clean_face's_outermost_heavy_atom_ang": 1.0, "binding_energy_eV": {"r²SCAN": 535.95, "HSE06": 535.88, "PBEsol": 536.09}, "shifts": [{"from": "the substrate's own line", "eV": {"r²SCAN": 0.8, "HSE06": 0.7, "PBEsol": 0.75}, "initial-state_part_in_r²SCAN_eV": -0.04, "final-state_part_in_r²SCAN_eV": 0.84}, {"from": "free Hacac's O bonded to C", "eV": {"r²SCAN": -1.27, "HSE06": -1.31, "PBEsol": -1.24}, "initial-state_part_in_r²SCAN_eV": 0.19, "final-state_part_in_r²SCAN_eV": -1.46}], "in_r²SCAN": {"bader_charge_without_and_with_the_hole_e": [-1.27, -0.75], "species'_gain_of_bader_electrons_with_the_hole": 0.26, "correction_for_the_hole's_images_already_included_eV": 2.48}}, {"line": "C 1s", "atom": "C2", "which_is": "C in Hacac, bonded to O and 2 C, and to O of the surface", "atoms_like_it_with_itself": 1, "bond_lengths_ang": {"O": [1.47], "C": [1.5, 1.51], "surface O": [1.41]}, "height_over_the_clean_face's_outermost_heavy_atom_ang": 1.4, "binding_energy_eV": {"r²SCAN": 292.94, "HSE06": 293.1, "PBEsol": 292.95}, "shifts": [{"from": "free Hacac's C bonded to O and 2 C (the one at 292.87 eV in r²SCAN, 1.31, 1.38 and 1.49 Å from its heavy neighbours)", "eV": {"r²SCAN": 0.07, "HSE06": 0.09, "PBEsol": 0.09}, "initial-state_part_in_r²SCAN_eV": 1.19, "final-state_part_in_r²SCAN_eV": -1.12}], "in_r²SCAN": {"bader_charge_without_and_with_the_hole_e": [0.97, -0.12], "species'_gain_of_bader_electrons_with_the_hole": 0.64, "correction_for_the_hole's_images_already_included_eV": 2.53}}, {"line": "O 1s", "atom": "O3", "which_is": "O in Hacac, bonded to H and C, and to Zr of the surface", "atoms_like_it_with_itself": 1, "bond_lengths_ang": {"H": [0.98], "C": [1.47], "surface Zr": [2.42]}, "hydrogen_bonds": ["donated to O, 2.09 Å from the H"], "height_over_the_clean_face's_outermost_heavy_atom_ang": 1.4, "binding_energy_eV": {"r²SCAN": 537.78, "HSE06": 537.82, "PBEsol": 537.83}, "shifts": [{"from": "the substrate's own line", "eV": {"r²SCAN": 2.63, "HSE06": 2.64, "PBEsol": 2.49}, "initial-state_part_in_r²SCAN_eV": 1.31, "final-state_part_in_r²SCAN_eV": 1.32}, {"from": "free Hacac's O bonded to H and C", "eV": {"r²SCAN": -0.91, "HSE06": -0.84, "PBEsol": -0.89}, "initial-state_part_in_r²SCAN_eV": 0.47, "final-state_part_in_r²SCAN_eV": -1.38}], "in_r²SCAN": {"bader_charge_without_and_with_the_hole_e": [-1.22, -0.79], "species'_gain_of_bader_electrons_with_the_hole": 0.25, "correction_for_the_hole's_images_already_included_eV": 2.5}}, {"line": "C 1s", "atom": "C4", "which_is": "C in Hacac, bonded to O and 2 C", "atoms_like_it_with_itself": 1, "bond_lengths_ang": {"O": [1.32], "C": [1.35, 1.5]}, "height_over_the_clean_face's_outermost_heavy_atom_ang": 1.8, "binding_energy_eV": {"r²SCAN": 291.1, "HSE06": 291.2, "PBEsol": 291.13}, "shifts": [{"from": "free Hacac's C bonded to O and 2 C (the one at 292.87 eV in r²SCAN, 1.25, 1.43 and 1.50 Å from its heavy neighbours)", "eV": {"r²SCAN": -1.77, "HSE06": -1.88, "PBEsol": -1.71}, "initial-state_part_in_r²SCAN_eV": -0.33, "final-state_part_in_r²SCAN_eV": -1.44}], "in_r²SCAN": {"bader_charge_without_and_with_the_hole_e": [0.54, -0.52], "species'_gain_of_bader_electrons_with_the_hole": 0.23, "correction_for_the_hole's_images_already_included_eV": 2.59}}, {"line": "C 1s", "atom": "C5", "which_is": "C in Hacac, bonded to H and 2 C", "atoms_like_it_with_itself": 1, "bond_lengths_ang": {"H": [1.08], "C": [1.35, 1.5]}, "height_over_the_clean_face's_outermost_heavy_atom_ang": 2.0, "binding_energy_eV": {"r²SCAN": 288.65, "HSE06": 288.68, "PBEsol": 288.79}, "shifts": [{"from": "free Hacac's C bonded to H and 2 C", "eV": {"r²SCAN": -1.49, "HSE06": -1.48, "PBEsol": -1.45}, "initial-state_part_in_r²SCAN_eV": -0.03, "final-state_part_in_r²SCAN_eV": -1.46}], "in_r²SCAN": {"bader_charge_without_and_with_the_hole_e": [0.06, -1.2], "species'_gain_of_bader_electrons_with_the_hole": 0.23, "correction_for_the_hole's_images_already_included_eV": 2.61}}, {"line": "C 1s", "atom": "C6", "which_is": "C in Hacac, bonded to 3 H and C", "atoms_like_it_with_itself": 2, "bond_lengths_ang": {"H": [1.09, 1.09, 1.09], "C": [1.5]}, "height_over_the_clean_face's_outermost_heavy_atom_ang": 2.4, "binding_energy_eV": {"r²SCAN": 289.83, "HSE06": 289.85, "PBEsol": 289.83}, "shifts": [{"from": "free Hacac's C bonded to 3 H and C (the one at 290.88 eV in r²SCAN, 1.50 Å from its heavy neighbour)", "eV": {"r²SCAN": -1.05, "HSE06": -1.09, "PBEsol": -1.05}, "initial-state_part_in_r²SCAN_eV": 0.06, "final-state_part_in_r²SCAN_eV": -1.11}], "in_r²SCAN": {"bader_charge_without_and_with_the_hole_e": [0.01, -1.09], "species'_gain_of_bader_electrons_with_the_hole": 0.16, "range_of_the_like_atoms'_initial-state_shifts_from_this_one_eV": [0.0, 0.11], "correction_for_the_hole's_images_already_included_eV": 2.72}}, {"line": "Zr 3d5/2", "atom": "Zr7", "which_is": "surface Zr bonded to 6 O, and to O of the species", "atoms_like_it_with_itself": 2, "bond_lengths_ang": {"O": [2.11, 2.15, 2.19, 2.2, 2.29, 2.31], "species O": [2.07]}, "height_over_the_clean_face's_outermost_heavy_atom_ang": -1.0, "binding_energy_eV": {"r²SCAN": 186.78, "HSE06": 186.83, "PBEsol": 186.46}, "shifts": [{"from": "the substrate's own line", "eV": {"r²SCAN": 0.05, "HSE06": 0.06, "PBEsol": 0.03}, "initial-state_part_in_r²SCAN_eV": 0.05, "final-state_part_in_r²SCAN_eV": 0.0}], "in_r²SCAN": {"bader_charge_without_and_with_the_hole_e": [2.68, 2.7], "range_of_the_like_atoms'_initial-state_shifts_from_this_one_eV": [0.0, 0.17], "correction_for_the_hole's_images_already_included_eV": 2.27}}, {"line": "O 1s", "atom": "O8", "which_is": "surface O bonded to 2 Zr, and to C of the species", "atoms_like_it_with_itself": 1, "bond_lengths_ang": {"Zr": [2.09, 2.22], "species C": [1.41]}, "height_over_the_clean_face's_outermost_heavy_atom_ang": 0.0, "binding_energy_eV": {"r²SCAN": 536.1, "HSE06": 536.12, "PBEsol": 536.25}, "shifts": [{"from": "the substrate's own line", "eV": {"r²SCAN": 0.95, "HSE06": 0.94, "PBEsol": 0.91}, "initial-state_part_in_r²SCAN_eV": 0.28, "final-state_part_in_r²SCAN_eV": 0.67}], "in_r²SCAN": {"bader_charge_without_and_with_the_hole_e": [-1.25, -0.76], "correction_for_the_hole's_images_already_included_eV": 2.37}}], "agreement_of_the_functionals": {"shifts_whose_sign_they_agree_on": 8, "shifts_whose_sign_they_disagree_on": 0, "other_shifts_within_0.1_eV_of_zero_in_one_or_more": 2, "their_mean_span": "0.07 eV, or 6% of the shifts' mean size"}, "clean_face's_top_atoms'_binding_energies_in_r²SCAN_eV": ["O bonded to 2 Zr, 0.0 Å deep: 534.21", "Zr bonded to 6 O, 1.4 Å deep: 186.75", "O bonded to 3 Zr, 0.4 Å deep: 534.88", "Zr bonded to 7 O, 1.4 Å deep: 186.50", "O bonded to 4 Zr, 2.1 Å deep: 535.05", "O bonded to 3 Zr, 0.9 Å deep: 534.73", "O bonded to 3 Zr, 2.5 Å deep: 534.99"], "structure": {"about": "In Å, with z along the outward normal. The atoms with lines are numbered, and the rest of the species and the slab's nearest atoms follow.", "cell_ang": [[11.97, 0.0, 0.0], [-4.981, 11.115, 0.0], [0.0, 0.0, 23.0]], "atoms": ["O1 0.00 0.00 0.00", "C2 1.51 2.52 0.38", "O3 0.09 2.88 0.42", "C4 1.09 0.04 0.75", "C5 1.81 1.17 0.94", "C6 1.46 -1.26 1.39", "Zr7 -0.51 -0.40 -1.96", "O8 1.79 2.65 -1.00", "C 2.24 3.62 1.13", "H 1.54 -2.05 0.64", "H 0.66 -1.57 2.07", "H 2.39 -1.20 1.95", "H 2.67 1.12 1.60", "H 2.00 3.58 2.19", "H 3.32 3.48 1.00", "H 1.96 4.59 0.73", "H -0.39 2.04 0.28", "O -1.19 1.78 -1.61", "Zr 2.82 1.75 -2.59", "O -1.73 -2.04 -1.46", "O 1.54 0.18 -2.30", "O 0.75 -2.18 -1.93", "O -0.47 -0.78 -4.13", "Zr -0.01 3.59 -1.90", "O -2.56 0.04 -2.89", "O 1.04 2.80 -3.45", "O 1.39 5.22 -1.88", "O 4.59 1.73 -1.47", "O 3.76 3.74 -2.98", "O 0.95 -4.75 -1.02", "Zr 2.64 -1.64 -2.46", "O -1.06 5.47 -1.47", "Zr -3.58 -1.88 -2.44", "Zr -0.58 -3.85 -1.92", "Zr -2.18 0.10 -5.01", "Zr -3.03 2.08 -2.47"]}, "run_times": ["the ground state of a slab in VASP, in PBEsol and then r²SCAN and then HSE06, with its answer to a field (123 atoms): 2,942 s on 16 vCPUs (AMD EPYC).", "a core hole of a slab in VASP, in PBEsol and then r²SCAN and then HSE06, 8 runs (123 atoms): 1,144 to 2,586 s each on 16 vCPUs (AMD EPYC, Intel Xeon)."]}